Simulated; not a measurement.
{"formula": "VCoRuIr", "space_group": "Pmmm", "property": "altermagnetism and spin splitting", "method": {"name": "r²SCAN", "program": "dft", "known_error": "Its classing of a given order agreed with a second analysis for all 137 antiferromagnets in our tests, so it is as sure as the calculated order and structure."}, "notes": ["The values leave out spin–orbit coupling.", "The remaining notes are on the crystal's structure and ground state.", "r²SCAN puts the magnetic metals Cr, Fe and Co too low in energy beside many of their compounds, so one that has been made can seem unstable, most of all where that element is among its competing phases.", "r²SCAN can give a metal moments that are too large, or that the real one lacks, and can choose the wrong order."], "values": {"is_altermagnet": false, "largest_spin_moment_within_a_sphere_μB": 1.28}, "structure": {"cell": {"a": 3.596, "b": 3.762, "c": 3.779}, "sites": [["V", "1a", 0, 0, 0], ["Co", "1g", 0, 0.5, 0.5], ["Ru", "1f", 0.5, 0.5, 0], ["Ir", "1d", 0.5, 0, 0.5]], "relaxed_in": "r²SCAN", "starting_structure": "a calculated one from the Alexandria database"}, "ground_state": {"method": "r²SCAN", "program": "dft", "energy_above_hull_meV_per_atom": 67, "magnetic_order": "antiferromagnetic"}, "notes_on_the_results": {"notes": ["In the calculated order, spins are parallel out to 3.60 Å, and opposed in all of the Co–Co pairs at 3.76 Å and in all at 3.78 Å. The real crystal's pattern can be another.", "It isn't an altermagnet, since a translation takes one spin's atoms to the other's, which makes the two spins' bands the same at every k-point. None of the orders that were searched is one."]}}